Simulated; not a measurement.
{"formula": "K3ErSi3O8(OH)2", "space_group": "Pnma", "property": "point defect", "of": {"defect": "P on Si's site", "site": ["Si", "8d", 0.0986, 0.6035, 0.9126]}, "method": {"name": "r²SCAN supercell at one k-point, searched from several starting structures in PBEsol, corrected for its size, and set against HSE06's band edges", "program": "VASP 6.6.1, with our DFT code for the band edges and the permittivity, and pydefect 0.10.1 for the correction"}, "notes": ["Charges from +1 to −1 were calculated, in a supercell of 152 atoms whose images lie 11.7 Å apart. There, at one mean-value k-point, away from Γ, VASP relaxed twelve defect structures with PBEsol, and then, with r²SCAN, the best at each charge that the defect held. A relaxation stops, often at its first step in the second functional, once it is predicted to gain under 4 meV more in the first or 8 meV in the second, and that gain is counted. One that runs out of steps may have up to 50 meV left. The size correction (after Kumagai and Oba) uses a static permittivity of 6.5 to 12.2 by axis. Of two sites it is on the one that is lowest at a charge of +1, by 0.13 eV in PBEsol. Its other charges were started only there, and on another site its levels may differ.", "Aligned by the mean electrostatic potential, HSE06's valence-band top lies 0.81 eV below r²SCAN's, and its conduction-band bottom 0.24 eV above r²SCAN's, whose gap is 5.49 eV with the supercell's settings. The 4f electrons of Er are held in the core, so any band edge, level or trapping that they would bring is left out. Unless it is said below, a deep level stays put while those edges move, so its depth changes by that edge's shift.", "The remaining notes are on the crystal's structure and ground state.", "Er is calculated as trivalent, with its 4f electrons held in the core, so their moment and levels are left out. Its PAW file is pslibrary's, regenerated with an added f projector that was set by agreement with VASP.", "The gap in r²SCAN is usually too narrow, but the 4f levels that are left out, above all Pr's and Tb's, can really lie inside a wide gap, and make the real one narrower still."], "caution": "Some of these results are doubtful; see the notes after them.", "values": {"host_band_gap_eV": 6.53, "stable_charges": null, "transition_levels": [{"charges": "+1/0", "above_valence_band_eV": null, "below_conduction_band_eV": null}, {"charges": "0/-1", "above_valence_band_eV": null, "below_conduction_band_eV": null}], "formation_energy_with_fermi_level_at_valence_band_top_eV": {"+1": -2.58, "0": null, "-1": 8.26}, "formation_energy_with_fermi_level_in_mid_gap_eV": 0.69, "growth_for_these_energies": {"favours_the_defect": "most", "chemical_potentials_from_elements_at_0_K_eV": {"P": -4.04, "Si": -4.61}, "in_equilibrium_with": ["H₂ gas at 1000 K and 1 bar", "solid SiO₂ from the Materials Project", "solid K₃Er(PO₄)₂ (structure by analogy)"]}, "unpaired_electrons": {"+1": 0, "0": 1, "-1": 0}}, "structure": {"cell": {"a": 13.141, "b": 13.466, "c": 5.846}, "sites": [["K", "4c", 0.1273, 0.25, 0.0815], ["K", "8d", 0.1379, 0.0151, 0.4135], ["Er", "4c", 0.4596, 0.25, 0.9135], ["H", "8d", 0.0713, 0.0619, 0.8859], ["Si", "4c", 0.2474, 0.25, 0.5853], ["Si", "8d", 0.0986, 0.6035, 0.9126], ["O", "4c", 0.1261, 0.25, 0.5756], ["O", "4c", 0.2962, 0.25, 0.8351], ["O", "8d", 0.0313, 0.6307, 0.1354], ["O", "8d", 0.0429, 0.6305, 0.6765], ["O", "8d", 0.1305, 0.0166, 0.9133], ["O", "8d", 0.2128, 0.6532, 0.9336]], "relaxed_in": "r²SCAN", "starting_structure": "a calculated one from the Materials Project"}, "ground_state": {"method": "r²SCAN", "program": "our DFT code", "energy_above_hull_meV_per_atom": 0, "magnetic_order_without_4f_moments": "none"}, "notes_on_the_results": {"notes": ["The charges' crossing (+1/−1) lies 5.42 eV above the valence-band top.", "At a charge of +1, it has 4 O at 1.52 to 1.57 Å, where Si had 4 O at 1.60 to 1.67 Å. At a charge of −1, it has 3 O at 1.61 to 1.70 Å, where Si had 4 O at 1.60 to 1.67 Å (of which 1 O is now 2.58 Å away), and lies 0.5 Å off the site, and 2 O atoms have moved 0.7 to 0.9 Å away from the defect's site. At a charge of 0 the defect has the localised electron. 31% of its orbital is on one P, with 57% in all on three O nearby. The P's 4 bonds to O, of 1.52 to 1.57 Å, lengthen by between 0.04 and 0.21 Å. The P moves 0.32 Å relative to those neighbours. Another bond of 1.07 Å, between one H and one O, lengthens by 0.53 Å.", "The following capture's numbers are only for information, and aren't settled, since the energy of one of its two charges isn't. At a charge of 0 the defect can capture a hole from the valence-band top, which frees 5.22 eV. The atoms then move, by 5.3 amu^½ Å in mass-weighted distance, and give 3.75 eV to phonons, so the emission peaks at 1.47 eV. Of that relaxation, 0.43 eV is the correction for the cell's size, mostly for the ions' polarisation beyond it. The motion and its forces are only those within the cell. By the forces that set off that motion, the phonons' mean energy is 62 meV, and so the Huang–Rhys factor is 60. That makes the band 1.14 eV wide at half its height in the cold, and 1.24 eV at 300 K. The two states' parabolas cross 0.14 eV up, which is the classical barrier to capture without light. Any error in HSE06's gap passes into these energies.", "At a charge of +1 at least one starting structure didn't settle, or rearranged the whole cell, and is left out.", "At a charge of 0 the electron is loosely trapped. In our tests such ones came out up to 1.1 eV deeper than in HSE06, so that charge's energy and levels aren't settled.", "These numbers aren't settled, and are only for information. The charges that came out stable are +1, 0 and −1. With the Fermi level at the valence-band top, the formation energy came out at 2.64 eV at a charge of 0. A localised carrier's energy is from an orbital of the distorted cell without it, and moves with its band edge from r²SCAN to HSE06. Counted from the valence-band top, the runs put the level (+1/0) at 5.22 eV and the level (0/−1) at 5.61 eV.", "H₂ and O₂ are taken as no richer than at 1000 K and 1 bar, and all else is at 0 K. With the Fermi level less than 2.58 eV above the valence-band top its energy is below zero, so it would form until it had pushed the Fermi level back.", "Only the nearest neighbours are listed, so longer bonds may be left out. HSE06 often makes so wide a gap too narrow, by a few tenths of an eV or, in the widest, by over 2 eV, so levels may lie further from one edge or both than is given, and one just inside the true gap may be missed. The edges' error also passes into the formation energies of charged states, and of those with a shallow or localised carrier."], "on_the_method": {"known_error": "Twenty donors' levels were 0.15 eV from measured ones on average, but the seven deeper than 0.1 eV were 0.4 off and the worst 1.4; formation energies were 0.5 eV off for Schottky and Frenkel pairs, nearly all in halides, and a like calculation of neutral oxygen vacancies was 0.8 eV off."}}, "run_times": {"this_property": ["Our DFT code, r²SCAN single point (76 atoms, 8 k-points): 34 s on 4 vCPUs (AMD EPYC).", "Our DFT code, HSE06 single point (76 atoms, 6 k-points): 3.7 min on 32 vCPUs (AMD EPYC).", "Our DFT code, r²SCAN single point with band energies (76 atoms, 45 k-points, bands at 4 k-points): 25 s on 16 vCPUs (AMD EPYC).", "Our DFT code, r²SCAN DFPT Γ-point phonons, permittivity and Born charges with their ground state (76 atoms, 8 k-points): 67 min on 16 vCPUs (AMD EPYC).", "pydefect, finite-size charge corrections, 14 runs: 2 to 5 s each on 4 vCPUs, summing to 48 s.", "Its runs, timed or not, include those on the perfect crystal, and any on an element, but not those behind its hull of competing phases."]}}